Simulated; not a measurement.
{"property": "migration barrier of a dopant or an impurity", "host": "ZnO", "host_structure": "wurtzite", "guest": "Ru", "defect": "interstitial Ru", "charge": 3, "unpaired_electrons": 1, "choice_of_charge": "A rough first look in r²SCAN tried the charges +4, +3, +2 and +1. This one was taken as the lowest of those over part of the gap. It needn't be the stable one at a given Fermi level.", "definition": "The highest point of the lowest path that was found on which the guest can travel without end in at least one direction, counted from the defect's lowest form (a form is a relaxed local minimum), at a fixed charge and spin. As for diffusion in equilibrium, the path needn't pass through that form, though a guest that starts there has to get out of it first. The guest may take a host atom's site while that atom stays beside it (within 3.3 Å for the lowest form, unless the path has a lower one, and about 4.7 Å on the way, or 0.3 Å more in the larger cell). It leaves out the energy to form the defect, and any trapping at others.", "method": "Plane-wave PAW DFT in our DFT code, on the host's r²SCAN lattice, with the supercell fixed and all atoms free. Forms were relaxed from many starts and joined by climbing-image elastic bands, in r²SCAN at 420 eV, in 96 sites with one mean-value k-point. The search then went on from its low forms and hops in 300 sites with one mean-value k-point. In all it took 122 relaxations and 95 bands in r²SCAN. r²SCAN's barrier is from single points on the deciding structures, at 520 eV with 2×2×2 k-points. HSE06's adds to each of those the change from r²SCAN to HSE06 in the 96-site cell, where both relaxed the forms and the bands. HSE06 had no search of its own. The number of unpaired electrons was held, and a path on which it changes could be lower. A charged cell has a uniform background, and no correction, which would nearly cancel in a barrier. There is no zero-point, thermal, spin–orbit or added dispersion term.", "known_errors": "Against measured barriers of interstitials, r²SCAN missed 13 in covalent semiconductors, mostly silicon, by 0.11 eV on average (at worst 0.75 too low); 5 of H, Li and He in TiO₂, SnO₂ and In₂O₃ by 0.42 eV on average (at worst 1.15 too low); and 10 loosely measured ones, most in nitrides, by 0.43 eV on average (at worst 1.15 too low). HSE06 did about as well. None was of a halogen or in HfO₂, ZrO₂ or Al₂O₃, and a measured barrier can include trapping or be along a harder direction. The search can miss a lower form or path. A second one, with other random starts and twice the effort, moved 3 of 97 barriers by over 0.1 eV. VASP, on the same structures, came within 0.02 eV of 18 r²SCAN barriers of closed-shell defects in hosts with a gap, on average, and 0.11 at worst.", "doubts": ["Some of these results are doubtful; see the notes after them."], "migration_barrier_eV": {"r2SCAN": 1.25, "HSE06": 1.52}, "r2SCAN_barrier_is_for_travel": "in all three dimensions, to within about 0.05 eV", "directions": {"about": "These are r²SCAN's as relaxed, and those by extent count from form A. Directions and planes are in the conventional cell, and stand for their equivalents, which together may span more dimensions than one path does. All but the lowest had a lighter search, and so are upper bounds.", "r2SCAN_barriers_by_extent_of_travel_eV": {"within the (0 0 1) plane": 1.25}}, "path": {"about": "Structures and energies here are r²SCAN's as relaxed, before the final single points, and energies count from form A. A letter stands for all of a form's copies by symmetry, and a hop may be taken either way. Up to five of the lowest forms are listed, with those on the path. Other atoms than those named may lie well off their sites.", "forms": {"A": {"r2SCAN_energy_eV": 0.0, "is": "Ru between the sites. Nearest to the guest are 6 O at 2.01 to 2.20 Å and 2 Zn at 2.48 to 2.49 Å."}, "B": {"r2SCAN_energy_eV": 0.01, "is": "Ru between the sites. Nearest to the guest are 6 O at 2.03 to 2.20 Å and 1 Zn at 2.49 Å."}, "C": {"r2SCAN_energy_eV": 0.7, "is": "Ru 0.5 Å from a site of Zn, with a displaced Zn atom 2.5 Å from it. Nearest to the guest are 4 O at 1.93 to 2.09 Å and 1 O at 2.37 Å."}, "D": {"r2SCAN_energy_eV": 0.9, "is": "Ru 0.5 Å from a site of Zn, with a displaced Zn atom 2.9 Å from it. Nearest to the guest are 4 O at 1.92 to 2.08 Å."}, "E": {"r2SCAN_energy_eV": 1.06, "is": "Ru 0.8 Å from a site of Zn, with a displaced Zn atom 2.6 Å from it. Nearest to the guest are 3 O at 1.81 to 1.92 Å."}}, "hops": [{"hop": 1, "between": ["A", "E"], "largest_moves": "Zn by 1.6 Å and Ru by 1.4 Å", "r2SCAN_energies_along_it_eV": [0.0, 0.01, 0.01, 0.57, 1.25, 1.14, 1.06], "is_the_highest": true, "its_moments_or_occupations_change_on_the_way": true}, {"hop": 2, "between": ["D", "E"], "largest_moves": "Ru by 0.7 Å and Zn by 0.7 Å", "r2SCAN_energies_along_it_eV": [0.9, 0.94, 0.99, 1.13, 1.06]}, {"hop": 3, "between": ["D", "D"], "largest_moves": "Zn by 0.7 Å, Zn by 0.7 Å and Zn by 0.7 Å", "r2SCAN_energies_along_it_eV": [0.9, 1.02, 1.08, 1.01, 0.9]}, {"hop": 4, "between": ["A", "A"], "largest_moves": "Zn by 0.6 Å and Zn by 0.6 Å", "r2SCAN_energies_along_it_eV": [0.0, 0.02, 0.02, 0.02, 0.0]}], "a_sequence_of_hops_that_repeats": [1, 2, 3, 2, 1, 4], "at_the_highest_saddle": "Nearest to the guest are 3 O at 1.85 to 2.01 Å."}, "r2SCAN_as_relaxed_by_sites_in_the_supercell_eV": {"96": 1.29, "300": 1.25, "96, for the larger cell's form and saddle": 1.29}, "structures": {"about": "The cells are the host's r²SCAN ones. The atoms are those within 4.5 Å of the guest, in Å from it, as r²SCAN relaxed them. The saddle needn't lie beside the lowest form.", "space_group": "P6_3mc (186)", "conventional_cell_ang": [[3.235, 0.0, 0.0], [-1.618, 2.802, 0.0], [0.0, 0.0, 5.211]], "supercell_ang": [[0.0, 0.0, -15.634], [8.088, -14.008, 0.0], [-8.088, -14.008, 0.0]], "lowest_form": ["Ru 0.00 0.00 0.00", "O 1.37 -0.76 1.26", "O -1.58 -0.81 1.09", "O 1.39 0.95 -1.28", "O -0.07 1.81 1.16", "O -0.13 -1.75 -1.33", "O -1.56 0.90 -1.26", "Zn -0.14 2.33 -0.85", "Zn -2.02 -1.06 -1.00", "Zn 1.70 -1.02 -1.60", "Zn -0.10 -1.95 2.01", "Zn 1.64 1.09 2.04", "Zn -1.79 1.05 1.97", "Zn 3.14 1.94 -0.72", "Zn -0.10 -3.71 -0.73", "O -0.10 -3.69 1.22", "O 3.15 1.95 1.23", "Zn -1.72 1.00 -3.36", "Zn 1.50 1.08 -3.46", "Zn -3.34 1.93 -0.74", "Zn -0.18 -1.86 -3.48", "Zn 3.10 -1.79 1.80", "O -3.33 1.93 1.22", "O 3.31 -1.91 -1.51", "O 1.54 -0.89 -3.78", "Zn -3.36 -1.83 1.84", "Zn -0.09 3.85 1.87", "O -0.11 4.04 -1.48", "O -0.11 -1.80 3.91", "O -3.55 -1.93 -1.49", "O 1.52 1.01 3.95", "O -1.71 0.99 3.88", "O -1.78 -0.88 -3.92", "O -0.13 1.97 -3.93"], "highest_saddle": ["Ru 0.00 0.00 0.00", "O -0.17 0.92 1.60", "O 1.44 -0.04 -1.18", "O -1.67 0.08 -1.11", "Zn -0.68 1.62 -1.71", "O 1.48 -1.71 1.38", "Zn 1.56 -2.11 -0.57", "Zn -1.78 -2.01 -0.56", "Zn 1.69 0.04 2.27", "O -1.74 -1.74 1.40", "Zn -1.96 0.02 2.24", "O -0.13 -2.80 -1.24", "Zn 3.16 1.06 -0.56", "Zn -0.13 -2.72 2.08", "O 3.08 1.03 1.39", "Zn -0.14 2.96 2.05", "Zn 1.49 0.09 -3.30", "Zn -3.46 1.06 -0.51", "O -0.16 3.35 -1.46", "O -3.38 1.03 1.43", "O -0.18 1.14 -3.63", "Zn -1.84 0.02 -3.57", "Zn 1.52 3.91 -0.61", "Zn -0.12 -2.77 -3.23", "O 1.47 3.81 1.36", "O 3.07 2.88 -1.23", "O 3.18 -2.76 -1.25", "O 1.49 0.10 4.15", "O -1.75 3.83 1.38", "O 1.47 -1.76 -3.79", "Zn -1.81 4.02 -0.56"]}, "notes_on_the_results": {"doubts": ["The search reached its limit of time before it had tried every likely hop, so a lower path is likelier than usual."]}, "warnings_in_any_run_including_those_set_aside": {"cutoff_below_recommended": "The cutoff of 420 eV is below the recommended 500 eV.", "lost_moment": "An atom or the cell lost its initial magnetic moment.", "changed_spin": "The magnetic moment of an atom or the cell changed by 0.6 Bohr magnetons between two SCF runs.", "changed_orbitals": "An atom's p, d or f electrons moved to other orbitals or atoms between two SCF runs.", "neb_electronic_states": "The barrier may be based on energies from two different electronic states.", "barrier_in_doubt": "The path is highest at an end point, so it has no barrier, to the accuracy of force_tolerance.", "neb_end_point": "The first end point has a residual force of 0.266 eV/Å, so the barrier from this end point is underestimated."}, "run_times": ["a first look at one charge, with several r²SCAN relaxations side by side, in our DFT code (97 atoms): 993 s on 16 vCPUs (AMD EPYC).", "a stretch of the search, which is many r²SCAN relaxations and elastic bands, in our DFT code, 9 runs (97 atoms): 3,712 to 8,629 s each on 16 vCPUs (AMD EPYC).", "r²SCAN single point, in our DFT code, 3 runs (97 atoms): 26 to 31 s each on 16 vCPUs (AMD EPYC).", "a stretch of the search, which is many r²SCAN relaxations and elastic bands, in our DFT code, 6 runs (301 atoms): 1,120 to 8,572 s each on 32 vCPUs (AMD EPYC).", "r²SCAN single point, at the higher cutoff and on the finer mesh, in our DFT code, 5 runs (301 atoms): 868 to 1,069 s each on 16 vCPUs (AMD EPYC).", "r²SCAN single point, at the higher cutoff and on the finer mesh, in our DFT code, 5 runs (301 atoms): 659 to 1,040 s each on 32 vCPUs (AMD EPYC).", "relaxations in r²SCAN and then in HSE06, in our DFT code, 2 runs (97 atoms): 300 to 344 s each on 16 vCPUs (AMD EPYC).", "elastic bands in r²SCAN and then in HSE06, with their ends' relaxations, in our DFT code, 3 runs (97 atoms): 2,517 to 2,939 s each on 16 vCPUs (AMD EPYC).", "HSE06 single point, in our DFT code (97 atoms): 306 s on 16 vCPUs (AMD EPYC)."]}